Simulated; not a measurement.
{"series": "Capture at the levels of La_Zr in Hf₀.₅Zr₀.₅O₂ in hafnia's polar orthorhombic form, with Hf and Zr in alternate (001) planes", "what_changes": "the charge", "about": "These values are gathered from the members' own records, and the series may have further members that aren't given here. A pair of members is compared in the methods that have both. The methods disagree on it if two put it in opposite orders, each by more than any stated margin, and it's otherwise too close to tell if one is within that margin. Signs are counted likewise. A percentage is null where the mean size is within the margin. Agreement between methods doesn't show that they're right.", "quantities": [{"quantity": "the level above the valence band, in eV", "methods_and_checks": ["DFT, in supercells of 120 to 224 sites, with the screened hybrid HSE06, r²SCAN with 1/ε∞ of exact exchange (DD-r²SCAN), the middle-range hybrid HISS and plain r²SCAN. Each has its own band edges and its own curves, along the line between the two charges' minima. A small v is a vacancy. HSE06's levels passed their lab check, missing 55 measured ones, mostly in Si, Ge and GaN, by 0.13 eV on average (10% of the gap), while HISS's and r²SCAN's failed it. HSE06's differences within a host missed by 0.14 eV, nearly their own mean size, its only three in oxides were about 0.4 eV too shallow, and no gate oxide or silicon nitride was checked."], "members": [{"member": "(+2/+1)", "note": "Its own record has further notes. It's outside the gap in r²SCAN. The search for starts, in HSE06 or r²SCAN, met a state well under its own lowest La_Zr(+2), at this charge or another, in which the host had rearranged further or another defect had formed. That state wasn't taken as a start. The search for starts, in HSE06 or r²SCAN, met a state well under its own lowest La_Zr(+1), at this charge or another, in which the host had rearranged further or another defect had formed. That state wasn't taken as a start."}, {"member": "(+1/0)", "note": "Its own record has further notes. It's outside the gap in r²SCAN. The search for starts, in HSE06 or r²SCAN, met a state well under its own lowest La_Zr(+1), at this charge or another, in which the host had rearranged further or another defect had formed. That state wasn't taken as a start. The search for starts, in HSE06 or r²SCAN, met a state well under its own lowest La_Zr(0), at this charge or another, in which the host had rearranged further or another defect had formed. That state wasn't taken as a start.", "HSE06": 0.54, "DD-r²SCAN": 0.91, "HISS": 0.99, "r²SCAN": -0.05}, {"member": "(0/-1)", "note": "Its own record has further notes. The search for starts, in HSE06 or r²SCAN, met a state well under its own lowest La_Zr(0), at this charge or another, in which the host had rearranged further or another defect had formed. That state wasn't taken as a start.", "HSE06": 0.75, "DD-r²SCAN": 1.11, "HISS": 1.18, "r²SCAN": 0.15}]}, {"quantity": "the mean of the two charges' relaxation energies, in eV", "methods_and_checks": ["DFT, in supercells of 120 to 224 sites, with the screened hybrid HSE06, r²SCAN with 1/ε∞ of exact exchange (DD-r²SCAN), the middle-range hybrid HISS and plain r²SCAN. Each has its own band edges and its own curves, along the line between the two charges' minima. A small v is a vacancy. These missed their lab check: 20 in HSE06, mostly in GaN, were too large by 0.17 eV on average (53% of their mean), as an offset and not a factor, though changes within a host were good to 28%."], "members": [{"member": "(+2/+1)", "note": "Its own record has further notes. HSE06's, DD-r²SCAN's and r²SCAN's rest on an extended curve.", "HSE06": 1.23, "DD-r²SCAN": 1.3, "HISS": 1.42}, {"member": "(+1/0)", "note": "Its own record has further notes. HSE06's, DD-r²SCAN's and r²SCAN's rest on an extended curve.", "HSE06": 1.22, "DD-r²SCAN": 1.26, "HISS": 1.37}, {"member": "(0/-1)", "note": "Its own record has further notes. HSE06's, DD-r²SCAN's and r²SCAN's rest on an extended curve.", "HSE06": 1.32, "DD-r²SCAN": 1.4, "HISS": 1.52}]}, {"quantity": "the classical barrier to capturing an electron, in eV, where the level is in the gap and the curves give one under 2.5", "methods_and_checks": ["DFT, in supercells of 120 to 224 sites, with the screened hybrid HSE06, r²SCAN with 1/ε∞ of exact exchange (DD-r²SCAN), the middle-range hybrid HISS and plain r²SCAN. Each has its own band edges and its own curves, along the line between the two charges' minima. A small v is a vacancy. These missed their lab check: half of 16 in HSE06 were 0.12 to 2.3 eV where the measured activation energy is under 0.09, so a high one doesn't show that the real capture is slow."], "members": [{"member": "(+2/+1)", "note": "Its own record has further notes. HSE06's is over 2.5."}, {"member": "(+1/0)", "note": "Its own record has further notes. HSE06's rests on an extended curve."}, {"member": "(0/-1)", "note": "Its own record has further notes."}]}, {"quantity": "the classical barrier to capturing a hole, in eV, where the level is in the gap and the curves give one under 2.5", "methods_and_checks": ["DFT, in supercells of 120 to 224 sites, with the screened hybrid HSE06, r²SCAN with 1/ε∞ of exact exchange (DD-r²SCAN), the middle-range hybrid HISS and plain r²SCAN. Each has its own band edges and its own curves, along the line between the two charges' minima. A small v is a vacancy. These missed their lab check: half of 16 in HSE06 were 0.12 to 2.3 eV where the measured activation energy is under 0.09, so a high one doesn't show that the real capture is slow."], "members": [{"member": "(+2/+1)", "note": "Its own record has further notes. DD-r²SCAN's and HISS's rest on an extended curve.", "DD-r²SCAN": 0.03, "HISS": 0.04}, {"member": "(+1/0)", "note": "Its own record has further notes. HSE06's and DD-r²SCAN's rest on an extended curve.", "HSE06": 0.07, "DD-r²SCAN": 0.01, "HISS": 0.02}, {"member": "(0/-1)", "note": "Its own record has further notes. HSE06's, DD-r²SCAN's and r²SCAN's rest on an extended curve.", "HSE06": 0.03, "DD-r²SCAN": 0.0, "HISS": 0.01}]}]}